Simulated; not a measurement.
{"formula": "Ba3LaHf2O9", "space_group": "P-3m1", "property": "Bader charges", "method": {"name": "r²SCAN, with Bader's analysis of the density", "program": "our DFT code", "known_error": "In our tests on over 100 crystals, our DFT code's and VASP's mean charges of an element differed by 0.01 e in the median, and by about 0.3 e at most, in perchlorates, where our DFT code's match a calculation with all the electrons."}, "notes": ["A Bader charge is not an oxidation state: in a salt it's usually smaller, and in an alloy it also counts how the atoms share the space.", "Our own script averages the atoms' charges, and gives any maximum of the density on a bond between two like atoms of a non-metal or metalloid to those atoms.", "Electrons between the atoms, as in an electride, count as an atom's unless the density has a maximum there.", "The values leave out spin–orbit coupling.", "The remaining notes are on the crystal's structure and ground state.", "r²SCAN can give a metal moments that are too large, or that the real one lacks, and can choose the wrong order."], "caution": "The crystal's structure or ground state is in some doubt; see the notes after the results.", "structure": {"cell": {"a": 6.093, "c": 7.581}, "sites": [["Ba", "1a", 0, 0, 0], ["Ba", "2d", "1/3", "2/3", 0.3228], ["La", "1b", 0, 0, 0.5], ["Hf", "2d", "1/3", "2/3", 0.8437], ["O", "3e", 0.5, 0, 0], ["O", "6i", 0.1761, 0.8239, 0.6871]], "relaxed_in": "r²SCAN", "starting_structure": "a calculated one from the Alexandria database"}, "values": {"mean_charges_e": {"Ba": 1.59, "La": 2.08, "Hf": 2.67, "O": -1.36}, "mean_basin_volumes_Å3": {"Ba": 24.3, "La": 17.1, "Hf": 9.8, "O": 14.9}}, "ground_state": {"method": "r²SCAN", "program": "our DFT code", "energy_above_hull_meV_per_atom": 118, "magnetic_order": "ferromagnetic"}, "notes_on_the_results": {"notes": ["The remaining notes are on the crystal's structure and ground state.", "The ground state's Fermi level lies about 0.2 eV below a gap of about 4.4 eV, with 1 hole between them for every 15 atoms. The crystal's carriers and moments are those of holes in its anions' p bands. A functional without exact exchange spreads such holes too far, and so can a hybrid on the same symmetric structure. A real crystal would probably trap them, on single anions or in bonds between two, and not be a magnetic metal."]}, "run_times": {"this_property": ["Our DFT code, r²SCAN single point with Bader charges (15 atoms, 448 k-points, spin-polarised): 63 s on 16 vCPUs (Intel Xeon)."]}}